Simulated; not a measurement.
{"formula": "Pd9Al2Bi", "space_group": "P4/mmm", "property": "electric field gradients and quadrupole couplings", "method": {"name": "r²SCAN", "program": "our DFT code", "known_error": "In our tests on 74 crystals, 83 quadrupole couplings of various elements lay typically 10% from the measured ones, and within 25% four times in five, though small ones can be far off."}, "notes": ["The gradients are for atoms at rest. Vzz is the tensor's principal value of largest size. A coupling is the size of eQVzz/h, for the isotope's tabulated quadrupole moment Q (Stone, IAEA, INDC(NDS)-0833, 2021, and for Bi arXiv:2503.19488). A site's number counts its element's sites in the structure's order. The gradients are calculated with harder PAW data than usual, which can change the gradients at elements other than Bi by about a tenth.", "Spin–orbit coupling is left out, which can move the gradients at and beside Bi. In our tests it moved some heavy elements' by next to nothing, and Bi's in Bi₂Se₃ by over half."], "caution": "Some of these results are doubtful; see the notes after them.", "values": {"sites": {"Pd1": {"Vzz_1e21_V_per_m2": -10.0, "asymmetry": 0.0, "isotope": "105Pd", "quadrupole_coupling_size_MHz": 160, "highest_NQR_line_MHz": 47.9}, "Pd2": {"Vzz_1e21_V_per_m2": -5.61, "asymmetry": 0.06, "isotope": "105Pd", "quadrupole_coupling_size_MHz": 89.5, "highest_NQR_line_MHz": 26.8}, "Pd3": {"Vzz_1e21_V_per_m2": -4.78, "asymmetry": 0.0, "isotope": "105Pd", "quadrupole_coupling_size_MHz": 76.3, "highest_NQR_line_MHz": 22.9}, "Pd4": {"Vzz_1e21_V_per_m2": -7.61, "asymmetry": 0.13, "isotope": "105Pd", "quadrupole_coupling_size_MHz": 121, "highest_NQR_line_MHz": 36.3}, "Al": {"Vzz_1e21_V_per_m2": -0.1, "asymmetry": 0.0, "isotope": "27Al", "quadrupole_coupling_size_MHz": 0.354, "highest_NQR_line_MHz": 0.106}, "Bi": {"Vzz_1e21_V_per_m2": 12.5, "asymmetry": 0.0, "Vzz_axis": "along c", "isotope": "209Bi", "quadrupole_coupling_size_MHz": 128, "highest_NQR_line_MHz": 21.3}}}, "structure": {"cell": {"a": 3.967, "c": 11.742}, "sites": [["Pd", "1a", 0, 0, 0], ["Pd", "2e", 0, 0.5, 0.5], ["Pd", "2g", 0, 0, 0.3397], ["Pd", "4i", 0, 0.5, 0.1821], ["Al", "2h", 0.5, 0.5, 0.3437], ["Bi", "1c", 0.5, 0.5, 0]], "relaxed_in": "r²SCAN", "starting_structure": "a calculated one from the Alexandria database"}, "ground_state": {"method": "r²SCAN", "program": "our DFT code", "energy_above_hull_meV_per_atom": 26, "magnetic_order": "none"}, "notes_on_the_results": {"notes": ["By Löwdin's projections, Bi's p orbital along the axis of Vzz holds 0.96 electrons, and the two across it 1.00 each on average. These counts move charge from anions to cations, so they compare only between sites with like neighbours, and to about 0.03 electron. In our tests an imbalance of under 0.2 electron followed the gradient poorly.", "The gradient at Pd1, Pd2, Pd3 and Pd4 is what is left of large parts that cancel. In our repeats of gradients over 0.3 × 10²¹ V/m² that passed our other checks, our DFT code's and VASP's sizes differed by over a quarter at 3 of 36 sites of Pd and 12 of 55 of Pt.", "At Pd1, Pd2, Pd3, Pd4 and Al, a coarser mesh of k-points may change the gradient by up to a quarter, or by 0.04 × 10²¹ V/m² where it is small."]}, "run_times": {"this_property": ["Our DFT code, r²SCAN single point with electric field gradients (12 atoms, 1,014 k-points, 800 eV cutoff): 33 s on 16 vCPUs (AMD EPYC).", "Our DFT code, r²SCAN single point with electric field gradients (12 atoms, 486 k-points, 800 eV cutoff): 82 s on 4 vCPUs (AMD EPYC).", "Our DFT code, r²SCAN single point (12 atoms, 486 k-points): 38 s on 4 vCPUs (AMD EPYC).", "Together these used 17 vCPU-minutes."]}}